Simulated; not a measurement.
{"series": "Cl between two crystals of Rh(111)", "what_changes": "its amount", "about": "These values are gathered from the members' own records, and the series may have further members that aren't given here. A pair of members is compared in the methods that have both. The methods disagree on it if two put it in opposite orders, each by more than any stated margin, and it's otherwise too close to tell if one is within that margin. Signs are counted likewise. A percentage is null where the mean size is within the margin. Agreement between methods doesn't show that they're right.", "quantities": [{"quantity": "the specific resistance at 300 K, in fΩ m²", "methods_and_checks": ["Landauer transmission at zero bias between perfect leads, by plane-wave DFT, with every method on one structure. The value is 1/G − (1/G₁ + 1/G₂)/2, where G₁ and G₂ are the ballistic conductances of the two leads alone. A join with foreign atoms is in the lowest form that was found with the conductors' faces free to rearrange, and not as a process would leave it. Leads of one conductor are aligned or twinned, so their clean join has no ordinary grain boundary and little or no resistance, whereas two conductors' has its own. Its values can differ twofold between nearly tied forms, or between repeats. This method missed its lab check. On sharp joins of 27 pairs of elemental metals, the main method differed from the resistances measured in cold, mostly sputtered multilayers by a factor of 1.8 on average, with 16 too high, and several off by over threefold. A magnet counted by a quarter of the sum of its two spins' resistances. Without the 4 pairs that mix most in those samples the mean factor was 1.6. Where two pairs' measurements differ by over 75%, it ordered them rightly 83% of the time. Through a layer of h-BN it was many orders of magnitude under the one measurement, whose transferred sheet may not have been in clean contact. We found no usable measurement for a conducting liner, a residue or a compound's join."], "members": [{"member": "about 3 Cl atoms per nm²", "note": "It has 3.6 per nm². From the bottom up, the repeat's layers of atoms around the Cl are 9 Rh / 9 Rh / 7 Rh + 2 Cl (over 0.6 Å) / 9 Rh / 9 Rh, with 2.2, 2.3, 2.3 and 2.2 Å between their mean heights. The plane there that the fewest bonds between the leads' atoms cross has 76% as many as in the lower crystal, counting a bond as fading from 2.77 to 3.09 Å. Other forms, in r²SCAN: 0.237 (0.01 J/m² higher) and 0.283 (0.06 J/m² higher).", "r²SCAN": 0.247, "PBEsol": 0.247, "LAK": 0.245}, {"member": "about 7.5 Cl atoms per nm²", "note": "It has 7.1 per nm². From the bottom up, the repeat's layers of atoms around the Cl are 9 Rh / 4 Cl + 4 Rh / 9 Rh, with 2.3 and 2.3 Å between their mean heights. The plane there that the fewest bonds between the leads' atoms cross has 35% as many as in the lower crystal, counting a bond as fading from 2.77 to 3.09 Å. Other forms, in r²SCAN: 0.818 (0.06 J/m² higher) and 0.803 (0.08 J/m² higher).", "r²SCAN": 0.557, "PBEsol": 0.523, "LAK": 0.587}, {"member": "about 12 Cl atoms per nm²", "note": "It has 12.4 per nm². From the bottom up, the repeat's layers of atoms around the Cl are 9 Rh / 9 Rh / 3 Cl / 4 Cl / 9 Rh / 9 Rh, with 2.2, 1.9, 2.8, 2.0 and 2.2 Å between their mean heights. One plane there is crossed by no bond of under 3.09 Å between the leads' atoms. In r²SCAN and LAK: under 1% of the channels pass, so this is tunnelling, for which the method gives only trends and orders of magnitude. Other forms, in r²SCAN: 58.8 (0.00 J/m² higher) and 55 (0.01 J/m² higher).", "r²SCAN": 50.7, "PBEsol": 37.3, "LAK": 57.8}], "agreement": {"margin": 0.02, "all methods": {"on_each_member's_sign": {"agree": 3, "disagree": 0}, "on_each_pair's_order": {"agree": 3, "disagree": 0}}, "PBEsol against r²SCAN": {"on_each_member's_sign": {"agree": 3, "disagree": 0}, "on_each_pair's_order": {"agree": 3, "disagree": 0}, "mean_difference": -4.48, "mean_absolute_difference_as_percent_of_the_mean_size": 26.1, "mean_absolute_difference_in_changes_between_members_as_percent_of_their_mean_size": 26.6}, "LAK against r²SCAN": {"on_each_member's_sign": {"agree": 3, "disagree": 0}, "on_each_pair's_order": {"agree": 3, "disagree": 0}, "mean_difference": 2.38, "mean_absolute_difference_as_percent_of_the_mean_size": 13.8, "mean_absolute_difference_in_changes_between_members_as_percent_of_their_mean_size": 14.1}}}, {"quantity": "the least work of separation that was found, with the foreign atoms free to take either face, in J/m²", "methods_and_checks": ["Plane-wave DFT, at 0 K, with the other methods as single points. A join with foreign atoms is in the lowest form that was found with the conductors' faces free to rearrange, and not as a process would leave it. Leads of one conductor are aligned or twinned, so their clean join has no ordinary grain boundary and little or no resistance, whereas two conductors' has its own. Its values can differ twofold between nearly tied forms, or between repeats. The work of separation is the least that was found for a cut at the join, with the foreign atoms free to take any place on either face, so a fast crack may need more. The leads' atoms only relax after each such move, though that can rebuild a face. None comes from or goes to the bulk on parting, so the faces keep any vacancies of the join. Works of adhesion missed our lab check, on 12 similar pairs, nearly all with Cu. Clean cells at 0 K differed from the measurements, most of which were made hot, by 99% of their size on average (10 too high)."], "members": [{"member": "about 3 Cl atoms per nm²", "note": "It has 3.6 per nm². From the bottom up, the repeat's layers of atoms around the Cl are 9 Rh / 9 Rh / 7 Rh + 2 Cl (over 0.6 Å) / 9 Rh / 9 Rh, with 2.2, 2.3, 2.3 and 2.2 Å between their mean heights. The plane there that the fewest bonds between the leads' atoms cross has 76% as many as in the lower crystal, counting a bond as fading from 2.77 to 3.09 Å.", "r²SCAN": 2.51, "PBEsol": 2.99, "RPBE": 1.78}, {"member": "about 7.5 Cl atoms per nm²", "note": "It has 7.1 per nm². From the bottom up, the repeat's layers of atoms around the Cl are 9 Rh / 4 Cl + 4 Rh / 9 Rh, with 2.3 and 2.3 Å between their mean heights. The plane there that the fewest bonds between the leads' atoms cross has 35% as many as in the lower crystal, counting a bond as fading from 2.77 to 3.09 Å.", "r²SCAN": 1.53, "PBEsol": 1.85, "RPBE": 0.69}, {"member": "about 12 Cl atoms per nm²", "note": "It has 12.4 per nm². From the bottom up, the repeat's layers of atoms around the Cl are 9 Rh / 9 Rh / 3 Cl / 4 Cl / 9 Rh / 9 Rh, with 2.2, 1.9, 2.8, 2.0 and 2.2 Å between their mean heights. One plane there is crossed by no bond of under 3.09 Å between the leads' atoms. A small or negative work, as in r²SCAN, PBEsol and RPBE, is unsure, since these methods have no long-range dispersion and only r²SCAN relaxed the gap. A negative one can mean that the rearranged halves lie lower, or that the faces repel at that gap in that method.", "r²SCAN": 0.05, "PBEsol": 0.03, "RPBE": -0.04}], "agreement": {"margin": 0.05, "all methods": {"on_each_member's_sign": {"agree": 2, "disagree": 0, "too_close_to_tell": 1}, "on_each_pair's_order": {"agree": 3, "disagree": 0}}, "PBEsol against r²SCAN": {"on_each_member's_sign": {"agree": 2, "disagree": 0, "too_close_to_tell": 1}, "on_each_pair's_order": {"agree": 3, "disagree": 0}, "mean_difference": 0.26, "mean_absolute_difference_as_percent_of_the_mean_size": 20.0, "mean_absolute_difference_in_changes_between_members_as_percent_of_their_mean_size": 20.3}, "RPBE against r²SCAN": {"on_each_member's_sign": {"agree": 2, "disagree": 0, "too_close_to_tell": 1}, "on_each_pair's_order": {"agree": 3, "disagree": 0}, "mean_difference": -0.553, "mean_absolute_difference_as_percent_of_the_mean_size": 40.6, "mean_absolute_difference_in_changes_between_members_as_percent_of_their_mean_size": 30.5}}}]}